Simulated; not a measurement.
{"formula": "Ba2USe2S2", "space_group": "I4/mmm", "property": "band gap", "method": {"name": "HSE06, without phonons or spin–orbit coupling", "program": "dft", "known_error": "We have no test on such magnets, and in our tests on four magnetic dioxides of actinides HSE06 missed the measured gap by 0.3 eV on average."}, "notes": ["HSE06 with spin–orbit coupling isn't set up here for magnets.", "Spin–orbit coupling, which is left out, splits a partly filled f shell, and may change this gap markedly.", "The remaining notes are on the crystal's structure and ground state.", "A partly filled 5f shell has several states in r²SCAN, and a calculation can end in one that is up to 0.1 eV per atom above the lowest, with another gap and another ranking of the magnetic orders.", "The ground state's moments on uranium are the spins alone, without the orbital moments that spin–orbit coupling brings. The real moments on uranium, and their order, may be quite different, or they may vanish.", "r²SCAN puts the filled 5f levels of uranium too high and the empty ones too low, which can close a gap, and then makes its magnetic order unreliable.", "r²SCAN+rVV10 can give a metal moments that are too large, or that the real one lacks, and can choose the wrong order."], "caution": "Some of these results are doubtful; see the notes after them.", "structure": {"cell": {"a": 5.202, "c": 16.53}, "sites": [["Ba", "4e", 0, 0, 0.3618], ["U", "2a", 0, 0, 0], ["Se", "4e", 0, 0, 0.1699], ["S", "4c", 0, 0.5, 0]], "relaxed_in": "r²SCAN+rVV10", "starting_structure": "a calculated one from the Alexandria database"}, "values": {"band_gap_eV": 1.23, "gap_type": "direct", "valence_top_at": "Γ", "conduction_bottom_at": "Γ", "least_direct_gap_eV": 1.23, "band_gap_with_spin_orbit_eV": null}, "ground_state": {"method": "r²SCAN+rVV10", "program": "dft", "energy_above_hull_meV_per_atom": 54, "band_gap_eV": 0.0, "band_gap_with_spin_orbit_eV": 0.0, "magnetic_order": "ferromagnetic", "kind_of_order_is_decided_in_this_method": false}, "notes_on_the_results": {"notes": ["Both edges belong to the majority spin.", "HSE06's state is the lower of two that were found with the d or f orbitals filled differently, by 57 meV per atom.", "The structure was relaxed as a metal's, since r²SCAN+rVV10 leaves it no gap.", "The remaining notes are on the crystal's structure and ground state.", "The magnetic order is undecided, since the lowest states are too close to rank with confidence.", "The magnetic order is in doubt, since the runs that ranked the orders may have filled the orbitals differently.", "Spin–orbit coupling takes the ground state's density of states at the Fermi level from 0.26 to 0.56 per eV per atom. So large a change may come from a sharp peak, and is then unreliable."]}, "run_times": {"this_property": ["HSE06 single point with band energies, 2 runs (7 atoms, 75 k-points, bands at 7 k-points, spin-polarised): 2.8 to 3.5 min each on 16 vCPUs (AMD EPYC).", "PBEsol+U single point, 6 runs (7 atoms, 16 k-points, spin-polarised): 5 to 7 s each on 4 vCPUs (AMD EPYC), summing to 37 s.", "PBEsol+U search for the lowest filling of the orbitals (7 atoms, 16 k-points, spin-polarised, light settings): 1.7 min on 4 vCPUs (AMD EPYC).", "Together these used 1.8 vCPU-hours."]}}